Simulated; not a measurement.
{"formula": "Ba4In2Te2Se5", "space_group": "P4/mbm", "property": "point defect", "of": {"defect": "Sn on In's site"}, "method": {"name": "HSE06 supercell at one k-point, with the atoms held where r²SCAN+rVV10 left them after a search in PBEsol, and corrected for its size", "program": "VASP 6.6.1, with our DFT code for the band gap and the permittivities, and pydefect 0.10.1 for the correction"}, "notes": ["Charges from +1 to −1 were calculated, in a supercell of 52 atoms whose images lie 12.2 Å apart. There, at one mean-value k-point, away from Γ, VASP relaxed eleven defect structures with PBEsol, and then, with r²SCAN+rVV10, the best at each charge that the defect held. A relaxation stops, often at its first step in the second functional, once it is predicted to gain under 4 meV more in the first or 8 meV in the second, and that gain is counted. One that runs out of steps may have up to 50 meV left. The size correction (after Kumagai and Oba) uses a static permittivity of 13.3 to 14.2 by axis.", "Only the nearest neighbours are listed, so longer bonds may be left out.", "The remaining notes are on the crystal's structure and ground state.", "The gap in r²SCAN+rVV10 is typically 20 to 30% too narrow, by our tests.", "With spin–orbit coupling a gap in r²SCAN+rVV10 is usually too narrow, so it needn't be nearer the real one than the gap without."], "caution": "Some of these results are doubtful; see the notes after them.", "structure": {"cell": {"a": 8.605, "c": 11.338}, "sites": [["Ba", "4e", 0, 0, 0.2867], ["Ba", "4g", 0.155, 0.655, 0], ["In", "4f", 0, 0.5, 0.345], ["Te", "4h", 0.1815, 0.6815, 0.5], ["Se", "2a", 0, 0, 0], ["Se", "8k", 0.3408, 0.8408, 0.1977]], "relaxed_in": "r²SCAN+rVV10", "starting_structure": "a calculated one from the Materials Project"}, "values": {"host_band_gap_eV": 2.67, "stable_charges": [1, 0, -1], "transition_levels": [{"charges": "+1/0", "above_valence_band_eV": 1.54, "below_conduction_band_eV": 1.13}, {"charges": "0/-1", "above_valence_band_eV": 1.69, "below_conduction_band_eV": 0.98}]}, "ground_state": {"method": "r²SCAN+rVV10", "program": "our DFT code", "energy_above_hull_meV_per_atom": 0, "magnetic_order": "none"}, "notes_on_the_results": {"notes": ["VASP then ran HSE06 on three of the defect's structures and on the perfect cell, with the atoms held. Those are the states that were stable in r²SCAN or might become so, and the hybrid hasn't tested any other charge. The valence-band top is the perfect cell's highest level, moved by r²SCAN's step from its k-point to the true top, and the gap of 2.7 eV is HSE06's by our DFT code. These values leave out spin–orbit coupling, which narrows the ground state's gap by 0.14 eV.", "As the Fermi level rises through the gap, the defect's charge goes from +1 to 0, then −1. (+1/0) lies 1.54 eV above the valence-band top and 1.13 eV below the conduction-band bottom. (0/−1) lies 1.69 eV above the valence-band top and 0.98 eV below the conduction-band bottom.", "Counting from the valence-band top, the study from r²SCAN+rVV10's energies, in the same gap, has (+1/0) at 1.43 eV; (0/−1) at 1.68 eV.", "At a charge of +1, it has 2 Se at 2.51 Å and 2 Te at 2.80 Å, where In had 2 Se at 2.56 Å and 2 Te at 2.82 Å. At a charge of 0, with one unpaired electron and 65% of the atoms' spin on one Sn and two Te, it has 2 Se at 2.59 Å and 2 Te at 2.96 Å, where In had 2 Se at 2.56 Å and 2 Te at 2.82 Å. At a charge of −1, it has 2 Se at 2.66 Å and 2 Te at 3.10 to 3.16 Å, where In had 2 Se at 2.56 Å and 2 Te at 2.82 Å.", "The charge 0 is stable by only 0.07 eV, which is within this method's error, so it may not be stable at all. HSE06 often makes so wide a gap too narrow, by a few tenths of an eV or, in the widest, by over 2 eV, so levels may lie further from one edge or both than is given, and one just inside the true gap may be missed.", "The remaining notes are on the crystal's structure and ground state.", "The ground state's band edges weren't searched for again with spin–orbit coupling, so its gap with that may be too wide."], "on_the_method": {"known_error": "Twenty donors' levels were 0.13 eV from measured ones on average, but the eight deeper than 0.1 eV were 0.3 off and the worst 1.2."}}, "run_times": {"this_property": ["Our DFT code, r²SCAN single point, 2 runs (26 atoms): 15 s (18 k-points) and 37 s (54 k-points) on 4 vCPUs (Intel Xeon 6975P-C).", "Our DFT code, r²SCAN single point with band energies, 3 runs (26 atoms, 18 k-points): from 27 s (bands at 4 k-points) to 97 s (bands at 16 k-points) on 4 vCPUs, summing to 2.8 min.", "Our DFT code, r²SCAN single point with band energies (26 atoms, 18 k-points, bands at 25 k-points): 4 s on one H100 GPU.", "Our DFT code, HSE06 single point with band energies (26 atoms, 18 k-points, bands at 3 k-points): 3.9 min on 32 vCPUs (AMD EPYC).", "Our DFT code, r²SCAN single point with band energies (26 atoms, 32 k-points, bands at 4 k-points): 33 s on 4 vCPUs (Intel Xeon 6975P-C).", "Our DFT code, r²SCAN DFPT Γ-point phonons, permittivity and Born charges with their ground state (26 atoms, 36 k-points, further k-points of its own for the field's response): 2.1 min on 16 vCPUs (AMD EPYC).", "pydefect, finite-size charge corrections, 12 runs: 2 to 3 s each on 4 vCPUs (AMD EPYC), summing to 26 s.", "Its runs, timed or not, include those on the perfect crystal, and the semilocal search for the defect's structures."]}}